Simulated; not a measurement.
{"formula": "BaCaLa2Ru", "space_group": "P4/mmm", "property": "Mössbauer parameters", "of": {"nucleus": "99Ru"}, "method": {"name": "r²SCAN", "program": "dft", "known_error": "In our tests its isomer shifts missed 11 measured ones by 0.06 mm/s on average, of a range of 1.9."}, "notes": ["The parameters are for atoms at rest. Velocities are for the γ ray of 89.4 keV. The coupling is eQVzz, for the excited level's tabulated quadrupole moment Q of +231 mb (Stone, IAEA, INDC(NDS)-0833, 2021).", "The isomer shift is against Ru metal, from the density at the nucleus by a straight line that is fitted to the measured shifts of 11 sites. Four of those are complex ions, which we calculated in salts of our own choice. We haven't compared this nucleus's calculated couplings with measured ones."], "values": {"sites": {"Ru": {"isomer_shift_mm_per_s": -0.07, "quadrupole_coupling_mm_per_s": -0.96, "Vzz_1e21_V_per_m2": -12.4, "asymmetry": 0, "Vzz_axis": "along c (towards a neighbouring Ca)"}}}, "structure": {"cell": {"a": 5.51, "c": 6.152}, "sites": [["Ba", "1a", 0, 0, 0], ["Ca", "1c", 0.5, 0.5, 0], ["La", "2e", 0, 0.5, 0.5], ["Ru", "1d", 0.5, 0.5, 0.5]], "relaxed_in": "r²SCAN", "starting_structure": "a calculated one from the Alexandria database"}, "ground_state": {"method": "r²SCAN", "program": "dft", "energy_above_hull_meV_per_atom": 60, "magnetic_order": "none"}, "notes_on_the_results": {"notes": ["By Löwdin's projections, Ru's d orbitals hold 7.60 electrons, and dxy + dx²−y² − (dxz + dyz)/2 − dz² is −0.10, with z along the axis of Vzz. These counts move charge from anions to cations, so they compare only between sites with like neighbours, and to about 0.03 electron. A positive imbalance makes Vzz more positive, but uneven p orbitals, which aren't counted, often outweigh it."]}, "run_times": {"this_property": ["r²SCAN single point with electric field gradients, 2 runs (5 atoms): 17 s (1,008 k-points) and 25 s (2,178 k-points) on 4 vCPUs (AMD EPYC).", "r²SCAN single point (5 atoms, 490 k-points): 14 s on 4 vCPUs (AMD EPYC).", "Together these used 3.7 vCPU-minutes."]}}